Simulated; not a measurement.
{"formula": "NaYRuH6", "space_group": "F-43m", "property": "point defect", "of": {"defect": "Zr on Y's site"}, "method": {"name": "HSE06 supercell at one k-point, with the atoms held where r²SCAN left them after a search in PBEsol, and corrected for its size", "program": "VASP 6.6.1, with our DFT code for the band gap and the permittivities, and pydefect 0.10.1 for the correction"}, "notes": ["Charges from +1 to −1 were calculated, in a supercell of 72 atoms whose images lie 9.9 Å apart. There, at one mean-value k-point, away from Γ, VASP relaxed eleven defect structures with PBEsol, and then, with r²SCAN, the best at each charge that the defect held. A relaxation stops, often at its first step in the second functional, once it is predicted to gain under 4 meV more in the first or 8 meV in the second, and that gain is counted. One that runs out of steps may have up to 50 meV left. The size correction (after Kumagai and Oba) uses a static permittivity of 11.8.", "Only the nearest neighbours are listed, so longer bonds may be left out.", "In such a compound of Ru, HSE06's gap may be too wide as well as too narrow, and the levels' depths err with it.", "The remaining notes are on the crystal's structure and ground state.", "The gap in r²SCAN is typically 20 to 30% too narrow, by our tests."], "values": {"host_band_gap_eV": 3.95, "stable_charges": [1, 0], "transition_levels": [{"charges": "+1/0", "above_valence_band_eV": 3.7, "below_conduction_band_eV": 0.25}]}, "structure": {"cell": {"a": 6.994}, "sites": [["Na", "4a", 0, 0, 0], ["Y", "4b", 0.5, 0.5, 0.5], ["Ru", "4c", 0.25, 0.25, 0.25], ["H", "24g", 0.0075, 0.25, 0.25]], "relaxed_in": "r²SCAN", "starting_structure": "a calculated one, made by putting other elements into a structure from the Materials Project or the Crystallography Open Database and relaxing it with the learned potential PET-OMat"}, "ground_state": {"method": "r²SCAN", "program": "our DFT code", "energy_above_hull_meV_per_atom": 0, "magnetic_order": "none"}, "notes_on_the_results": {"notes": ["VASP then ran HSE06 on three of the defect's structures and on the perfect cell, with the atoms held. Those are the states that were stable in r²SCAN or might become so, with any other spin that lay lowest in PBEsol but that neither of the two could hold, and the hybrid hasn't tested any other charge. The valence-band top is the perfect cell's highest level, moved by r²SCAN's step from its k-point to the true top, and the gap of 3.9 eV is HSE06's by our DFT code.", "As the Fermi level rises through the gap, the defect's charge goes from +1 to 0. (+1/0) lies 3.70 eV above the valence-band top and 0.25 eV below the conduction-band bottom. No negative state was found to be stable in the gap (though the crossing (0/−1) lies only 0.21 eV inside the conduction band).", "Counting from the valence-band top, the study from r²SCAN's energies, in the same gap, has (+1/0) at 3.61 eV.", "At a charge of +1, it has 12 H at 2.36 Å, where Y had 12 H at 2.47 Å. At a charge of 0, with one unpaired electron and 68% of the atoms' spin on one Zr and two Ru, it has 12 H at 2.24 to 2.45 Å, where Y had 12 H at 2.47 Å.", "Where Zr has a partly filled d or f shell, its levels are less sure, since its structures and spins come from semilocal functionals, and a hybrid too can misplace such a shell. This method has missed carriers that trap themselves on low-spin Co in its oxides, so it may miss one on Ru here, and a level near a band edge may in truth be deeper. At a charge of −1 the extra electrons spread widely from each of the search's usual starting structures that settled in PBEsol, whose conduction band lies too low. So four distorted starting structures were relaxed again at a k-point where that band lies 0.33 eV higher. None gave a settled structure with those electrons localised in the gap. A DX centre isn't ruled out."], "on_the_method": {"known_error": "Twenty donors' levels were 0.13 eV from measured ones on average, but the eight deeper than 0.1 eV were 0.3 off and the worst 1.2."}}, "run_times": {"this_property": ["Our DFT code, r²SCAN single point (9 atoms, 5×5×5 k-mesh): 5 s on 4 vCPUs (Intel Xeon).", "Our DFT code, HSE06 single point with band energies (9 atoms, 5×5×5 k-mesh, bands at 3 k-points): 11 s on 16 vCPUs (Intel Xeon).", "Our DFT code, r²SCAN single point with band energies (9 atoms, 6×6×6 k-mesh, bands at 4 k-points): 8 s on 4 vCPUs (Intel Xeon).", "Our DFT code, r²SCAN DFPT Γ-point phonons, permittivity and Born charges with their ground state (9 atoms, 6×6×6 k-mesh, further k-points of its own for the field's response): 20 s on 16 vCPUs (Intel Xeon).", "pydefect, finite-size charge corrections, 13 runs: 2 to 3 s each on 4 vCPUs, summing to 27 s.", "Its runs, timed or not, include those on the perfect crystal, and the semilocal search for the defect's structures."]}}